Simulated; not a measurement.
{"formula": "Sr3Al2As4", "space_group": "Pnnm", "property": "electric field gradients and quadrupole couplings", "method": {"name": "r²SCAN+rVV10", "program": "dft", "known_error": "In our tests on 74 crystals, 83 quadrupole couplings of various elements lay typically 10% from the measured ones, and within 25% four times in five, though small ones can be far off."}, "notes": ["The gradients are for atoms at rest. Vzz is the tensor's principal value of largest size. A coupling is the size of eQVzz/h, for the isotope's tabulated quadrupole moment Q (Stone, IAEA, INDC(NDS)-0833, 2021). A site's number counts its element's sites in the structure's order."], "caution": "Some of these results are doubtful; see the notes after them.", "structure": {"cell": {"a": 7.084, "b": 16.2, "c": 4.217}, "sites": [["Sr", "2a", 0, 0, 0], ["Sr", "4g", 0.2983, 0.2027, 0], ["Al", "4g", 0.1204, 0.4203, 0], ["As", "4g", 0.2253, 0.5659, 0], ["As", "4g", 0.2644, 0.8426, 0]], "relaxed_in": "r²SCAN+rVV10", "starting_structure": "a calculated one from the Alexandria database"}, "values": {"sites": {"Sr1": {"Vzz_1e21_V_per_m2": -3.92, "asymmetry": 0.21, "isotope": "87Sr", "quadrupole_coupling_size_MHz": 28.9, "highest_NQR_line_MHz": 4.8}, "Sr2": {"Vzz_1e21_V_per_m2": 5.39, "asymmetry": 0.41, "isotope": "87Sr", "quadrupole_coupling_size_MHz": 39.7, "highest_NQR_line_MHz": 6.53}, "Al": {"Vzz_1e21_V_per_m2": -1.04, "asymmetry": 0.57, "isotope": "27Al", "quadrupole_coupling_size_MHz": 3.69, "highest_NQR_line_MHz": 1.05}, "As1": {"Vzz_1e21_V_per_m2": -13.6, "asymmetry": 0.2, "Vzz_axis": "along c", "isotope": "75As", "quadrupole_coupling_size_MHz": 102, "highest_NQR_line_MHz": 51.3}, "As2": {"Vzz_1e21_V_per_m2": 9.58, "asymmetry": 0.83, "Vzz_axis": "along c", "isotope": "75As", "quadrupole_coupling_size_MHz": 72.1, "highest_NQR_line_MHz": 40.0}}}, "ground_state": {"method": "r²SCAN+rVV10", "program": "dft", "energy_above_hull_meV_per_atom": 23, "magnetic_order": "none"}, "notes_on_the_results": {"notes": ["By Löwdin's projections, As1's p orbital along the axis of Vzz holds 1.48 electrons, and the two across it 1.26 each on average; As2's p orbital along the axis of Vzz holds 1.21 electrons, and the two across it 1.40 each on average. These counts move charge from anions to cations, so they compare only between sites with like neighbours, and to about 0.03 electron. In our tests such counts followed large changes of a gradient, but not always those of about 10%.", "Where the asymmetry is near 1, Vzz's sign and axis say little.", "The remaining notes are on the crystal's structure and ground state.", "The crystal lies 23 meV per atom above another structure of this formula, one from the Materials Project in space group C2/c.", "At its size, the gap in r²SCAN+rVV10 is typically 20 to 40% too narrow, by our tests, and can be under half the real one."]}, "run_times": {"this_property": ["r²SCAN+rVV10 single point with electric field gradients (18 atoms, 84 k-points): 11 s on 16 vCPUs (AMD EPYC).", "r²SCAN+rVV10 single point (18 atoms, 84 k-points): 15 s on 16 vCPUs (AMD EPYC).", "Together these used 6.9 vCPU-minutes."]}}